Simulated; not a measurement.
{"material": "amorphous Hf₀.₈Si₀.₂O₂ on 4H-SiC", "family": "amorphous insulators on GaN and silicon carbide", "design": {"channel": "4H-SiC", "host": "Hf", "guest": "Si", "share": 0.2, "nitrogen": 0}, "what": "one periodic stack of amorphous Hf₀.₈Si₀.₂O₂ and 4H-SiC(0001), with two interfaces", "formula": "Hf24C120H24O72Si126", "method": "Quenched from the melt with the learned potential PET-MAD, and partly relaxed in r²SCAN with the channel's inner planes held. The barriers use this stack's line-up, HSE06 edges for the channel, and dielectric-dependent PBE0 edges for the vibrating glass. The channel is two mirrored halves, whose backs are capped with hydrogen and face each other across a gap.", "check_against_measurements": {"summary": "Barriers for holes were compared with 18 photoemission values from three groups, mostly of simple oxides on GaN. A change of insulator within one group's values was 0.63 eV off, against 1.03 eV for predicting no change, but among the metal oxides alone it was hardly better than predicting no change. Barriers for electrons failed the same check (1.6 eV off, no better than no change), and oxynitrides, the interface's own dipole and the other properties are unchecked.", "properties": {"barrier for holes": {"bar": "missed, with an error in a change of 0.63 eV, where 0.5 was allowed and predicting no change gives 1.03", "least_change_taken_as_resolved": "0.65 eV"}}, "failed": {"barrier for electrons": "an error in a change of 1.63 eV, against a bar of 0.50 and 1.60 for predicting no change"}}, "known_limit": "Against 12 measured cases on GaN and SiC, ten of this method's conduction edges were within about 0.8 eV, as often high as low. MgO's was about 3 eV too low, and that of an oxide of Al and Ti 1.5 eV too high. So a change in the barrier for electrons between insulators was no better than predicting none.", "caveats": ["By our own rule, a cell is partly crystallised if its cations' strongest Bragg peak is over half a perfect crystal's. Glassy ones have 0.15 to 0.4 of it, and some lie between.", "The hybrid's gaps of these glasses can miss those of real films by about 2 eV either way. Silica's is 9.9 eV against a measured 8.9 (Afanas'ev and Stesmans, 2000), and MgO's barriers on GaN are 2.3 eV for holes and 0.1 for electrons, against a measured 1.2 and 2.8 (Supardan and colleagues, 2019)."], "against_photoemission": "This very pair wasn't compared. In the check's HfO₂ on 4H-SiC, the insulator's conduction edge over the channel's valence edge is 0.23 eV above one group's measured value, and the barrier for holes is 0.57 eV above one group's measured value. This design may miss by another amount.", "quench_ps": 13.8, "partly_crystallised": false, "strongest_bragg_peak_of_the_cations": 0.269, "barriers_ev": {"electrons": 1.299, "holes": 2.161}, "r2scan_gap_at_one_k_point_ev": 2.695, "largest_force_left_ev_angstrom": 0.074, "structure_from_learned_potential": {"lattice_angstrom": [[9.228, 5.328, 0.0], [-9.228, 5.328, 0.0], [0.0, 0.0, 43.508]], "sites_fractional": [["Si", 0.0038, 0.5028, 0.629], ["Si", 0.1718, 0.832, 0.6318], ["Si", 0.0101, 0.0063, 0.6323], ["Si", 0.1691, 0.3355, 0.6279], ["Si", 0.3359, 0.6649, 0.6304], ["Si", 0.3353, 0.1656, 0.6292], ["Si", 0.5057, 0.5042, 0.6291], ["Si", 0.6704, 0.8353, 0.6306], ["Si", 0.5061, 0.0052, 0.6308], ["Si", 0.6724, 0.3363, 0.6288], ["Si", 0.835, 0.6673, 0.6302], ["Si", 0.8371, 0.1731, 0.6302], ["C", 0.1705, 0.6669, 0.6158], ["C", 0.3365, 0.9995, 0.6159], ["C", 0.1702, 0.1683, 0.6149], ["C", 0.3383, 0.5019, 0.6147], ["C", 0.5024, 0.835, 0.6168], ["C", 0.5035, 0.3347, 0.6164], ["C", 0.6703, 0.6697, 0.6148], ["C", 0.8397, 0.0046, 0.618], ["C", 0.6703, 0.1689, 0.6147], ["C", 0.8377, 0.5033, 0.6148], ["C", 0.0048, 0.8362, 0.6175], ["C", 0.0024, 0.3361, 0.6146], ["Si", 0.1672, 0.6667, 0.5722], ["Si", 0.3336, 0.9994, 0.5724], ["Si", 0.1667, 0.1662, 0.5718], ["Si", 0.3344, 0.5007, 0.5717], ["Si", 0.5001, 0.8335, 0.5726], ["Si", 0.5005, 0.3335, 0.5722], ["Si", 0.6671, 0.6672, 0.5719], ["Si", 0.8348, 0.001, 0.5729], ["Si", 0.6671, 0.1668, 0.5718], ["Si", 0.8342, 0.5007, 0.5717], ["Si", 0.001, 0.8342, 0.573], ["Si", 0.9999, 0.3337, 0.5716], ["C", 0.1667, 0.5, 0.5576], ["C", 0.3333, 0.8333, 0.5576], ["C", 0.1667, 1.0, 0.5576], ["C", 0.3333, 0.3333, 0.5576], ["C", 0.5, 0.6667, 0.5576], ["C", 0.5, 0.1667, 0.5576], ["C", 0.6667, 0.5, 0.5576], ["C", 0.8333, 0.8333, 0.5576], ["C", 0.6667, 1.0, 0.5576], ["C", 0.8333, 0.3333, 0.5576], ["C", 0.0, 0.6667, 0.5576], ["C", 0.0, 0.1667, 0.5576], ["Si", 0.1667, 0.5, 0.5141], ["Si", 0.3333, 0.8333, 0.5141], ["Si", 0.1667, 1.0, 0.5141], ["Si", 0.3333, 0.3333, 0.5141], ["Si", 0.5, 0.6667, 0.5141], ["Si", 0.5, 0.1667, 0.5141], ["Si", 0.6667, 0.5, 0.5141], ["Si", 0.8333, 0.8333, 0.5141], ["Si", 0.6667, 1.0, 0.5141], ["Si", 0.8333, 0.3333, 0.5141], ["Si", 0.0, 0.6667, 0.5141], ["Si", 0.0, 0.1667, 0.5141], ["C", 0.1667, 0.6667, 0.4996], ["C", 0.3333, 0.0, 0.4996], ["C", 0.1667, 0.1667, 0.4996], ["C", 0.3333, 0.5, 0.4996], ["C", 0.5, 0.8333, 0.4996], ["C", 0.5, 0.3333, 0.4996], ["C", 0.6667, 0.6667, 0.4996], ["C", 0.8333, 0.0, 0.4996], ["C", 0.6667, 0.1667, 0.4996], ["C", 0.8333, 0.5, 0.4996], ["C", 0.0, 0.8333, 0.4996], ["C", 0.0, 0.3333, 0.4996], ["Si", 0.1667, 0.6667, 0.4562], ["Si", 0.3333, 0.0, 0.4562], ["Si", 0.1667, 0.1667, 0.4562], ["Si", 0.3333, 0.5, 0.4562], ["Si", 0.5, 0.8333, 0.4562], ["Si", 0.5, 0.3333, 0.4562], ["Si", 0.6667, 0.6667, 0.4562], ["Si", 0.8333, 0.0, 0.4562], ["Si", 0.6667, 0.1667, 0.4562], ["Si", 0.8333, 0.5, 0.4562], ["Si", 0.0, 0.8333, 0.4562], ["Si", 0.0, 0.3333, 0.4562], ["C", 1.0, 0.5, 0.4419], ["C", 0.1667, 0.8333, 0.4419], ["C", 0.0, 0.0, 0.4419], ["C", 0.1667, 0.3333, 0.4419], ["C", 0.3333, 0.6667, 0.4419], ["C", 0.3333, 0.1667, 0.4419], ["C", 0.5, 0.5, 0.4419], ["C", 0.6667, 0.8333, 0.4419], ["C", 0.5, 1.0, 0.4419], ["C", 0.6667, 0.3333, 0.4419], ["C", 0.8333, 0.6667, 0.4419], ["C", 0.8333, 0.1667, 0.4419], ["Si", 1.0, 0.5, 0.3984], ["Si", 0.1667, 0.8333, 0.3984], ["Si", 0.0, 0.0, 0.3984], ["Si", 0.1667, 0.3333, 0.3984], ["Si", 0.3333, 0.6667, 0.3984], ["Si", 0.3333, 0.1667, 0.3984], ["Si", 0.5, 0.5, 0.3984], ["Si", 0.6667, 0.8333, 0.3984], ["Si", 0.5, 1.0, 0.3984], ["Si", 0.6667, 0.3333, 0.3984], ["Si", 0.8333, 0.6667, 0.3984], ["Si", 0.8333, 0.1667, 0.3984], ["C", 0.1667, 0.6667, 0.3839], ["C", 0.3333, 0.0, 0.3839], ["C", 0.1667, 0.1667, 0.3839], ["C", 0.3333, 0.5, 0.3839], ["C", 0.5, 0.8333, 0.3839], ["C", 0.5, 0.3333, 0.3839], ["C", 0.6667, 0.6667, 0.3839], ["C", 0.8333, 0.0, 0.3839], ["C", 0.6667, 0.1667, 0.3839], ["C", 0.8333, 0.5, 0.3839], ["C", 0.0, 0.8333, 0.3839], ["C", 0.0, 0.3333, 0.3839], ["H", 0.1667, 0.6667, 0.3593], ["H", 0.3333, 0.0, 0.3593], ["H", 0.1667, 0.1667, 0.3593], ["H", 0.3333, 0.5, 0.3593], ["H", 0.5, 0.8333, 0.3593], ["H", 0.5, 0.3333, 0.3593], ["H", 0.6667, 0.6667, 0.3593], ["H", 0.8333, 0.0, 0.3593], ["H", 0.6667, 0.1667, 0.3593], ["H", 0.8333, 0.5, 0.3593], ["H", 0.0, 0.8333, 0.3593], ["H", 0.0, 0.3333, 0.3593], ["Si", 0.9994, 0.5004, 0.9993], ["Si", 0.1658, 0.8364, 0.9985], ["Si", 0.9998, 0.0029, 0.0007], ["Si", 0.1676, 0.3393, 0.0012], ["Si", 0.3366, 0.6708, 0.9999], ["Si", 0.3327, 0.1694, 0.0007], ["Si", 0.5003, 0.5001, 0.0025], ["Si", 0.6633, 0.8312, 0.0013], ["Si", 0.4982, 0.0028, 0.0016], ["Si", 0.6663, 0.335, 0.0001], ["Si", 0.8336, 0.6717, 0.9999], ["Si", 0.83, 0.1627, 0.9987], ["C", 0.167, 0.6694, 0.0131], ["C", 0.33, 0.0011, 0.0147], ["C", 0.1661, 0.1697, 0.0146], ["C", 0.3338, 0.5035, 0.0151], ["C", 0.5001, 0.8363, 0.0152], ["C", 0.4994, 0.3323, 0.0152], ["C", 0.6673, 0.6678, 0.0157], ["C", 0.8322, 0.9992, 0.0144], ["C", 0.6679, 0.1688, 0.0143], ["C", 0.8335, 0.5034, 0.0136], ["C", 0.0009, 0.8363, 0.014], ["C", 0.9966, 0.3322, 0.0138], ["Si", 0.1668, 0.6675, 0.0572], ["Si", 0.3323, 0.9998, 0.058], ["Si", 0.1665, 0.167, 0.058], ["Si", 0.3332, 0.5009, 0.0582], ["Si", 0.4998, 0.8336, 0.0582], ["Si", 0.4999, 0.3327, 0.0583], ["Si", 0.6672, 0.667, 0.0584], ["Si", 0.8332, 0.0001, 0.0579], ["Si", 0.6674, 0.1673, 0.0578], ["Si", 0.8333, 0.5007, 0.0575], ["Si", 0.0004, 0.8338, 0.0577], ["Si", 0.9989, 0.3328, 0.0575], ["C", 0.1667, 0.5, 0.0722], ["C", 0.3333, 0.8333, 0.0722], ["C", 0.1667, 1.0, 0.0722], ["C", 0.3333, 0.3333, 0.0722], ["C", 0.5, 0.6667, 0.0722], ["C", 0.5, 0.1667, 0.0722], ["C", 0.6667, 0.5, 0.0722], ["C", 0.8333, 0.8333, 0.0722], ["C", 0.6667, 1.0, 0.0722], ["C", 0.8333, 0.3333, 0.0722], ["C", 0.0, 0.6667, 0.0722], ["C", 0.0, 0.1667, 0.0722], ["Si", 0.1667, 0.5, 0.1157], ["Si", 0.3333, 0.8333, 0.1157], ["Si", 0.1667, 1.0, 0.1157], ["Si", 0.3333, 0.3333, 0.1157], ["Si", 0.5, 0.6667, 0.1157], ["Si", 0.5, 0.1667, 0.1157], ["Si", 0.6667, 0.5, 0.1157], ["Si", 0.8333, 0.8333, 0.1157], ["Si", 0.6667, 1.0, 0.1157], ["Si", 0.8333, 0.3333, 0.1157], ["Si", 0.0, 0.6667, 0.1157], ["Si", 0.0, 0.1667, 0.1157], ["C", 0.1667, 0.6667, 0.1302], ["C", 0.3333, 0.0, 0.1302], ["C", 0.1667, 0.1667, 0.1302], ["C", 0.3333, 0.5, 0.1302], ["C", 0.5, 0.8333, 0.1302], ["C", 0.5, 0.3333, 0.1302], ["C", 0.6667, 0.6667, 0.1302], ["C", 0.8333, 0.0, 0.1302], ["C", 0.6667, 0.1667, 0.1302], ["C", 0.8333, 0.5, 0.1302], ["C", 0.0, 0.8333, 0.1302], ["C", 0.0, 0.3333, 0.1302], ["Si", 0.1667, 0.6667, 0.1736], ["Si", 0.3333, 0.0, 0.1736], ["Si", 0.1667, 0.1667, 0.1736], ["Si", 0.3333, 0.5, 0.1736], ["Si", 0.5, 0.8333, 0.1736], ["Si", 0.5, 0.3333, 0.1736], ["Si", 0.6667, 0.6667, 0.1736], ["Si", 0.8333, 0.0, 0.1736], ["Si", 0.6667, 0.1667, 0.1736], ["Si", 0.8333, 0.5, 0.1736], ["Si", 0.0, 0.8333, 0.1736], ["Si", 0.0, 0.3333, 0.1736], ["C", 1.0, 0.5, 0.188], ["C", 0.1667, 0.8333, 0.188], ["C", 0.0, 0.0, 0.188], ["C", 0.1667, 0.3333, 0.188], ["C", 0.3333, 0.6667, 0.188], ["C", 0.3333, 0.1667, 0.188], ["C", 0.5, 0.5, 0.188], ["C", 0.6667, 0.8333, 0.188], ["C", 0.5, 1.0, 0.188], ["C", 0.6667, 0.3333, 0.188], ["C", 0.8333, 0.6667, 0.188], ["C", 0.8333, 0.1667, 0.188], ["Si", 1.0, 0.5, 0.2315], ["Si", 0.1667, 0.8333, 0.2315], ["Si", 0.0, 0.0, 0.2315], ["Si", 0.1667, 0.3333, 0.2315], ["Si", 0.3333, 0.6667, 0.2315], ["Si", 0.3333, 0.1667, 0.2315], ["Si", 0.5, 0.5, 0.2315], ["Si", 0.6667, 0.8333, 0.2315], ["Si", 0.5, 1.0, 0.2315], ["Si", 0.6667, 0.3333, 0.2315], ["Si", 0.8333, 0.6667, 0.2315], ["Si", 0.8333, 0.1667, 0.2315], ["C", 0.1667, 0.6667, 0.246], ["C", 0.3333, 0.0, 0.246], ["C", 0.1667, 0.1667, 0.246], ["C", 0.3333, 0.5, 0.246], ["C", 0.5, 0.8333, 0.246], ["C", 0.5, 0.3333, 0.246], ["C", 0.6667, 0.6667, 0.246], ["C", 0.8333, 0.0, 0.246], ["C", 0.6667, 0.1667, 0.246], ["C", 0.8333, 0.5, 0.246], ["C", 0.0, 0.8333, 0.246], ["C", 0.0, 0.3333, 0.246], ["H", 0.1667, 0.6667, 0.2706], ["H", 0.3333, 0.0, 0.2706], ["H", 0.1667, 0.1667, 0.2706], ["H", 0.3333, 0.5, 0.2706], ["H", 0.5, 0.8333, 0.2706], ["H", 0.5, 0.3333, 0.2706], ["H", 0.6667, 0.6667, 0.2706], ["H", 0.8333, 0.0, 0.2706], ["H", 0.6667, 0.1667, 0.2706], ["H", 0.8333, 0.5, 0.2706], ["H", 0.0, 0.8333, 0.2706], ["H", 0.0, 0.3333, 0.2706], ["O", 0.99, 0.4916, 0.6679], ["O", 0.531, 0.6099, 0.8004], ["O", 0.2168, 0.5632, 0.7877], ["Hf", 0.9894, 0.8378, 0.9265], ["Si", 0.841, 0.3494, 0.6809], ["Hf", 0.6903, 0.6922, 0.6949], ["O", 0.7281, 0.0787, 0.8892], ["O", 0.7052, 0.9801, 0.7217], ["O", 0.6553, 0.4757, 0.9127], ["O", 0.5138, 0.2082, 0.7317], ["O", 0.1966, 0.1072, 0.8503], ["O", 0.4011, 0.8658, 0.7205], ["O", 0.4706, 0.6161, 0.914], ["O", 0.735, 0.4253, 0.8469], ["O", 0.5157, 0.5909, 0.7248], ["O", 0.906, 0.4264, 0.7849], ["Hf", 0.5666, 0.0498, 0.712], ["Hf", 0.0215, 0.5087, 0.9171], ["O", 0.001, 0.4963, 0.9622], ["O", 0.35, 0.6788, 0.9627], ["O", 0.5436, 0.798, 0.8563], ["Hf", 0.9082, 0.6292, 0.8602], ["O", 0.8365, 0.6927, 0.9621], ["Hf", 0.5116, 0.0564, 0.799], ["O", 0.9516, 0.6431, 0.911], ["Hf", 0.7342, 0.3566, 0.7578], ["Si", 0.1904, 0.1034, 0.6908], ["O", 0.3403, 0.3629, 0.7672], ["Hf", 0.2237, 0.7139, 0.7027], ["O", 0.3725, 0.9332, 0.8351], ["Si", 0.8443, 0.7338, 0.764], ["O", 0.3249, 0.1545, 0.6667], ["O", 0.1724, 0.342, 0.9636], ["O", 0.5028, 0.8694, 0.9177], ["Hf", 0.3281, 0.1779, 0.7486], ["O", 0.618, 0.1307, 0.8416], ["Si", 0.6568, 0.3344, 0.9257], ["O", 0.4302, 0.3492, 0.835], ["O", 0.5208, 0.1864, 0.9125], ["Hf", 0.7914, 0.2833, 0.8644], ["O", 0.7844, 0.8365, 0.7794], ["O", 0.6958, 0.3433, 0.6664], ["Hf", 0.0416, 0.3586, 0.796], ["O", 0.3326, 0.9141, 0.7762], ["O", 0.5101, 0.516, 0.6675], ["Hf", 0.6163, 0.4724, 0.8146], ["Hf", 0.6757, 0.8026, 0.8241], ["O", 0.6738, 0.8295, 0.6679], ["O", 0.7364, 0.5542, 0.7713], ["Hf", 0.6405, 0.6302, 0.9343], ["O", 0.6173, 0.9335, 0.7979], ["O", 0.6643, 0.3356, 0.9627], ["O", 0.5235, 0.0239, 0.6678], ["O", 0.8366, 0.7579, 0.7279], ["Hf", 0.1982, 0.919, 0.8562], ["O", 0.5813, 0.2834, 0.7924], ["O", 0.0028, 0.8392, 0.8779], ["O", 0.753, 0.6636, 0.8375], ["O", 0.2856, 0.1221, 0.7946], ["O", 0.8159, 0.1346, 0.9611], ["O", 0.1701, 0.34, 0.6648], ["O", 0.1956, 0.014, 0.7206], ["O", 0.8399, 0.2041, 0.6678], ["Hf", 0.0154, 0.141, 0.8556], ["Hf", 0.5143, 0.951, 0.8704], ["O", 0.8187, 0.3412, 0.7172], ["O", 0.1639, 0.851, 0.96], ["O", 0.8045, 0.8468, 0.9165], ["Hf", 0.3552, 0.0184, 0.9336], ["O", 0.5105, 0.5007, 0.9658], ["O", 0.3166, 0.9152, 0.8917], ["O", 0.3242, 0.6429, 0.6684], ["Hf", 0.775, 0.0168, 0.7633], ["Hf", 0.1514, 0.185, 0.9368], ["O", 0.9973, 0.7858, 0.7799], ["O", 0.8004, 0.3355, 0.9119], ["O", 0.2312, 0.6289, 0.9099], ["O", 0.0986, 0.6737, 0.7383], ["O", 0.1766, 0.0288, 0.9157], ["Si", 0.3857, 0.6943, 0.9261], ["O", 0.817, 0.656, 0.6673], ["O", 0.6535, 0.8193, 0.9637], ["O", 0.1608, 0.2767, 0.8207], ["Hf", 0.7254, 0.9799, 0.9293], ["O", 0.862, 0.9653, 0.8409], ["O", 0.006, 0.0123, 0.9616], ["Si", 0.2815, 0.2248, 0.8213], ["O", 0.3246, 0.1685, 0.9623], ["O", 0.1788, 0.8158, 0.6688], ["Hf", 0.1503, 0.7317, 0.7806], ["O", 0.4873, 0.0074, 0.9647], ["O", 0.2549, 0.5461, 0.7255], ["Hf", 0.3262, 0.4656, 0.6938], ["O", 0.6692, 0.1369, 0.7626], ["O", 0.0468, 0.1996, 0.9007], ["O", 0.9806, 0.4841, 0.8703], ["O", 0.9664, 0.1917, 0.7691], ["O", 0.0813, 0.73, 0.8326], ["Hf", 0.3915, 0.5602, 0.7641], ["O", 0.2527, 0.258, 0.7117], ["O", 0.0407, 0.0261, 0.6704], ["O", 0.9319, 0.2602, 0.837]]}, "structure_after_r2scan": {"lattice_angstrom": [[9.228, 5.328, 0.0], [-9.228, 5.328, 0.0], [0.0, 0.0, 43.508]], "sites_fractional": [["Si", 0.0004, 0.5004, 0.6291], ["Si", 0.1684, 0.8302, 0.6314], ["Si", 0.0067, 0.0049, 0.6313], ["Si", 0.1667, 0.3341, 0.6276], ["Si", 0.3327, 0.6637, 0.6301], ["Si", 0.3323, 0.1638, 0.6289], ["Si", 0.503, 0.5031, 0.6289], ["Si", 0.6682, 0.8339, 0.6301], ["Si", 0.5036, 0.0033, 0.6305], ["Si", 0.6697, 0.3346, 0.6287], ["Si", 0.8317, 0.6662, 0.6302], ["Si", 0.8345, 0.1709, 0.6298], ["C", 0.1673, 0.6651, 0.6157], ["C", 0.3342, 0.9981, 0.6158], ["C", 0.1682, 0.1674, 0.6145], ["C", 0.3358, 0.5009, 0.6146], ["C", 0.5001, 0.8335, 0.6166], ["C", 0.5011, 0.3334, 0.6164], ["C", 0.6679, 0.6683, 0.6145], ["C", 0.837, 0.0032, 0.6174], ["C", 0.6678, 0.1674, 0.6146], ["C", 0.8352, 0.5022, 0.6149], ["C", 0.0019, 0.8346, 0.6173], ["C", 0.0001, 0.3346, 0.6145], ["Si", 0.1665, 0.6662, 0.5722], ["Si", 0.3333, 0.9991, 0.5724], ["Si", 0.1665, 0.1662, 0.5717], ["Si", 0.3341, 0.5006, 0.5717], ["Si", 0.4996, 0.8331, 0.5726], ["Si", 0.5002, 0.3332, 0.5722], ["Si", 0.6667, 0.6669, 0.5718], ["Si", 0.8343, 0.0008, 0.5728], ["Si", 0.6668, 0.1666, 0.5718], ["Si", 0.8339, 0.5006, 0.5718], ["Si", 0.0004, 0.8337, 0.5729], ["Si", 0.9995, 0.3335, 0.5716], ["C", 0.1667, 0.5, 0.5576], ["C", 0.3333, 0.8333, 0.5576], ["C", 0.1667, 1.0, 0.5576], ["C", 0.3333, 0.3333, 0.5576], ["C", 0.5, 0.6667, 0.5576], ["C", 0.5, 0.1667, 0.5576], ["C", 0.6667, 0.5, 0.5576], ["C", 0.8333, 0.8333, 0.5576], ["C", 0.6667, 1.0, 0.5576], ["C", 0.8333, 0.3333, 0.5576], ["C", 0.0, 0.6667, 0.5576], ["C", 0.0, 0.1667, 0.5576], ["Si", 0.1667, 0.5, 0.5141], ["Si", 0.3333, 0.8333, 0.5141], ["Si", 0.1667, 1.0, 0.5141], ["Si", 0.3333, 0.3333, 0.5141], ["Si", 0.5, 0.6667, 0.5141], ["Si", 0.5, 0.1667, 0.5141], ["Si", 0.6667, 0.5, 0.5141], ["Si", 0.8333, 0.8333, 0.5141], ["Si", 0.6667, 1.0, 0.5141], ["Si", 0.8333, 0.3333, 0.5141], ["Si", 0.0, 0.6667, 0.5141], ["Si", 0.0, 0.1667, 0.5141], ["C", 0.1667, 0.6667, 0.4996], ["C", 0.3333, 0.0, 0.4996], ["C", 0.1667, 0.1667, 0.4996], ["C", 0.3333, 0.5, 0.4996], ["C", 0.5, 0.8333, 0.4996], ["C", 0.5, 0.3333, 0.4996], ["C", 0.6667, 0.6667, 0.4996], ["C", 0.8333, 0.0, 0.4996], ["C", 0.6667, 0.1667, 0.4996], ["C", 0.8333, 0.5, 0.4996], ["C", 0.0, 0.8333, 0.4996], ["C", 0.0, 0.3333, 0.4996], ["Si", 0.1667, 0.6667, 0.4562], ["Si", 0.3333, 0.0, 0.4562], ["Si", 0.1667, 0.1667, 0.4562], ["Si", 0.3333, 0.5, 0.4562], ["Si", 0.5, 0.8333, 0.4562], ["Si", 0.5, 0.3333, 0.4562], ["Si", 0.6667, 0.6667, 0.4562], ["Si", 0.8333, 0.0, 0.4562], ["Si", 0.6667, 0.1667, 0.4562], ["Si", 0.8333, 0.5, 0.4562], ["Si", 0.0, 0.8333, 0.4562], ["Si", 0.0, 0.3333, 0.4562], ["C", 1.0, 0.5, 0.4419], ["C", 0.1667, 0.8333, 0.4419], ["C", 0.0, 0.0, 0.4419], ["C", 0.1667, 0.3333, 0.4419], ["C", 0.3333, 0.6667, 0.4419], ["C", 0.3333, 0.1667, 0.4419], ["C", 0.5, 0.5, 0.4419], ["C", 0.6667, 0.8333, 0.4419], ["C", 0.5, 1.0, 0.4419], ["C", 0.6667, 0.3333, 0.4419], ["C", 0.8333, 0.6667, 0.4419], ["C", 0.8333, 0.1667, 0.4419], ["Si", 1.0, 0.5, 0.3984], ["Si", 0.1667, 0.8333, 0.3984], ["Si", 0.0, 0.0, 0.3984], ["Si", 0.1667, 0.3333, 0.3984], ["Si", 0.3333, 0.6667, 0.3984], ["Si", 0.3333, 0.1667, 0.3984], ["Si", 0.5, 0.5, 0.3984], ["Si", 0.6667, 0.8333, 0.3984], ["Si", 0.5, 1.0, 0.3984], ["Si", 0.6667, 0.3333, 0.3984], ["Si", 0.8333, 0.6667, 0.3984], ["Si", 0.8333, 0.1667, 0.3984], ["C", 0.1667, 0.6667, 0.3839], ["C", 0.3333, 0.0, 0.3839], ["C", 0.1667, 0.1667, 0.3839], ["C", 0.3333, 0.5, 0.3839], ["C", 0.5, 0.8333, 0.3839], ["C", 0.5, 0.3333, 0.3839], ["C", 0.6667, 0.6667, 0.3839], ["C", 0.8333, 0.0, 0.3839], ["C", 0.6667, 0.1667, 0.3839], ["C", 0.8333, 0.5, 0.3839], ["C", 0.0, 0.8333, 0.3839], ["C", 0.0, 0.3333, 0.3839], ["H", 0.1667, 0.6667, 0.3593], ["H", 0.3333, 0.0, 0.3593], ["H", 0.1667, 0.1667, 0.3593], ["H", 0.3333, 0.5, 0.3593], ["H", 0.5, 0.8333, 0.3593], ["H", 0.5, 0.3333, 0.3593], ["H", 0.6667, 0.6667, 0.3593], ["H", 0.8333, 0.0, 0.3593], ["H", 0.6667, 0.1667, 0.3593], ["H", 0.8333, 0.5, 0.3593], ["H", 0.0, 0.8333, 0.3593], ["H", 0.0, 0.3333, 0.3593], ["Si", 0.9976, 0.4973, 0.9992], ["Si", 0.164, 0.8331, 0.9987], ["Si", 0.9978, 0.9996, 0.0006], ["Si", 0.1658, 0.3357, 0.0005], ["Si", 0.3343, 0.6671, 0.9997], ["Si", 0.3312, 0.167, 0.0005], ["Si", 0.499, 0.4973, 0.0024], ["Si", 0.6612, 0.8278, 0.0016], ["Si", 0.4981, 0.9999, 0.001], ["Si", 0.6643, 0.332, 1.0], ["Si", 0.8316, 0.6682, 1.0], ["Si", 0.8289, 0.1605, 0.9988], ["C", 0.1655, 0.6665, 0.013], ["C", 0.3299, 0.9991, 0.0142], ["C", 0.1646, 0.1669, 0.0144], ["C", 0.3322, 0.5005, 0.0148], ["C", 0.4979, 0.8332, 0.015], ["C", 0.4979, 0.3297, 0.0152], ["C", 0.6658, 0.6651, 0.0157], ["C", 0.8306, 0.9965, 0.0144], ["C", 0.6665, 0.1665, 0.0141], ["C", 0.8318, 0.5003, 0.0135], ["C", 0.9993, 0.8336, 0.0139], ["C", 0.996, 0.33, 0.0137], ["Si", 0.1666, 0.6669, 0.0572], ["Si", 0.3324, 0.9996, 0.0577], ["Si", 0.1663, 0.1666, 0.0579], ["Si", 0.3329, 0.5002, 0.058], ["Si", 0.4994, 0.8331, 0.0581], ["Si", 0.4995, 0.3321, 0.0582], ["Si", 0.6669, 0.6665, 0.0584], ["Si", 0.833, 0.9995, 0.0579], ["Si", 0.6671, 0.1668, 0.0576], ["Si", 0.8329, 0.5, 0.0574], ["Si", 1.0, 0.8333, 0.0577], ["Si", 0.9988, 0.3323, 0.0574], ["C", 0.1667, 0.5, 0.0722], ["C", 0.3333, 0.8333, 0.0722], ["C", 0.1667, 1.0, 0.0722], ["C", 0.3333, 0.3333, 0.0722], ["C", 0.5, 0.6667, 0.0722], ["C", 0.5, 0.1667, 0.0722], ["C", 0.6667, 0.5, 0.0722], ["C", 0.8333, 0.8333, 0.0722], ["C", 0.6667, 1.0, 0.0722], ["C", 0.8333, 0.3333, 0.0722], ["C", 0.0, 0.6667, 0.0722], ["C", 0.0, 0.1667, 0.0722], ["Si", 0.1667, 0.5, 0.1157], ["Si", 0.3333, 0.8333, 0.1157], ["Si", 0.1667, 1.0, 0.1157], ["Si", 0.3333, 0.3333, 0.1157], ["Si", 0.5, 0.6667, 0.1157], ["Si", 0.5, 0.1667, 0.1157], ["Si", 0.6667, 0.5, 0.1157], ["Si", 0.8333, 0.8333, 0.1157], ["Si", 0.6667, 1.0, 0.1157], ["Si", 0.8333, 0.3333, 0.1157], ["Si", 0.0, 0.6667, 0.1157], ["Si", 0.0, 0.1667, 0.1157], ["C", 0.1667, 0.6667, 0.1302], ["C", 0.3333, 0.0, 0.1302], ["C", 0.1667, 0.1667, 0.1302], ["C", 0.3333, 0.5, 0.1302], ["C", 0.5, 0.8333, 0.1302], ["C", 0.5, 0.3333, 0.1302], ["C", 0.6667, 0.6667, 0.1302], ["C", 0.8333, 0.0, 0.1302], ["C", 0.6667, 0.1667, 0.1302], ["C", 0.8333, 0.5, 0.1302], ["C", 0.0, 0.8333, 0.1302], ["C", 0.0, 0.3333, 0.1302], ["Si", 0.1667, 0.6667, 0.1736], ["Si", 0.3333, 0.0, 0.1736], ["Si", 0.1667, 0.1667, 0.1736], ["Si", 0.3333, 0.5, 0.1736], ["Si", 0.5, 0.8333, 0.1736], ["Si", 0.5, 0.3333, 0.1736], ["Si", 0.6667, 0.6667, 0.1736], ["Si", 0.8333, 0.0, 0.1736], ["Si", 0.6667, 0.1667, 0.1736], ["Si", 0.8333, 0.5, 0.1736], ["Si", 0.0, 0.8333, 0.1736], ["Si", 0.0, 0.3333, 0.1736], ["C", 1.0, 0.5, 0.188], ["C", 0.1667, 0.8333, 0.188], ["C", 0.0, 0.0, 0.188], ["C", 0.1667, 0.3333, 0.188], ["C", 0.3333, 0.6667, 0.188], ["C", 0.3333, 0.1667, 0.188], ["C", 0.5, 0.5, 0.188], ["C", 0.6667, 0.8333, 0.188], ["C", 0.5, 1.0, 0.188], ["C", 0.6667, 0.3333, 0.188], ["C", 0.8333, 0.6667, 0.188], ["C", 0.8333, 0.1667, 0.188], ["Si", 1.0, 0.5, 0.2315], ["Si", 0.1667, 0.8333, 0.2315], ["Si", 0.0, 0.0, 0.2315], ["Si", 0.1667, 0.3333, 0.2315], ["Si", 0.3333, 0.6667, 0.2315], ["Si", 0.3333, 0.1667, 0.2315], ["Si", 0.5, 0.5, 0.2315], ["Si", 0.6667, 0.8333, 0.2315], ["Si", 0.5, 1.0, 0.2315], ["Si", 0.6667, 0.3333, 0.2315], ["Si", 0.8333, 0.6667, 0.2315], ["Si", 0.8333, 0.1667, 0.2315], ["C", 0.1667, 0.6667, 0.246], ["C", 0.3333, 0.0, 0.246], ["C", 0.1667, 0.1667, 0.246], ["C", 0.3333, 0.5, 0.246], ["C", 0.5, 0.8333, 0.246], ["C", 0.5, 0.3333, 0.246], ["C", 0.6667, 0.6667, 0.246], ["C", 0.8333, 0.0, 0.246], ["C", 0.6667, 0.1667, 0.246], ["C", 0.8333, 0.5, 0.246], ["C", 0.0, 0.8333, 0.246], ["C", 0.0, 0.3333, 0.246], ["H", 0.1667, 0.6667, 0.2706], ["H", 0.3333, 0.0, 0.2706], ["H", 0.1667, 0.1667, 0.2706], ["H", 0.3333, 0.5, 0.2706], ["H", 0.5, 0.8333, 0.2706], ["H", 0.5, 0.3333, 0.2706], ["H", 0.6667, 0.6667, 0.2706], ["H", 0.8333, 0.0, 0.2706], ["H", 0.6667, 0.1667, 0.2706], ["H", 0.8333, 0.5, 0.2706], ["H", 0.0, 0.8333, 0.2706], ["H", 0.0, 0.3333, 0.2706], ["O", 0.9845, 0.4868, 0.6683], ["O", 0.5159, 0.588, 0.8009], ["O", 0.1995, 0.5368, 0.7875], ["Hf", 0.9824, 0.8287, 0.9271], ["Si", 0.8351, 0.3428, 0.6811], ["Hf", 0.6832, 0.6901, 0.6949], ["O", 0.7153, 0.0675, 0.8902], ["O", 0.6814, 0.9481, 0.7219], ["O", 0.6572, 0.4725, 0.9121], ["O", 0.5055, 0.1989, 0.7314], ["O", 0.1774, 0.0793, 0.8484], ["O", 0.3823, 0.8676, 0.7202], ["O", 0.4606, 0.5962, 0.9142], ["O", 0.7224, 0.406, 0.847], ["O", 0.5071, 0.5836, 0.7249], ["O", 0.8979, 0.4119, 0.7849], ["Hf", 0.5586, 0.04, 0.7118], ["Hf", 0.0147, 0.4936, 0.9171], ["O", 0.9975, 0.4908, 0.9622], ["O", 0.3436, 0.6701, 0.9624], ["O", 0.522, 0.782, 0.855], ["Hf", 0.8924, 0.6127, 0.8618], ["O", 0.8328, 0.6862, 0.962], ["Hf", 0.4963, 0.0317, 0.7993], ["O", 0.9575, 0.6381, 0.9115], ["Hf", 0.7218, 0.3373, 0.7584], ["Si", 0.1828, 0.1021, 0.6898], ["O", 0.3262, 0.3524, 0.7659], ["Hf", 0.2105, 0.7073, 0.7024], ["O", 0.3638, 0.9421, 0.8379], ["Si", 0.8269, 0.7099, 0.7646], ["O", 0.3183, 0.1505, 0.6663], ["O", 0.1674, 0.333, 0.9628], ["O", 0.4991, 0.8506, 0.9172], ["Hf", 0.319, 0.1725, 0.747], ["O", 0.6196, 0.1081, 0.8398], ["Si", 0.6509, 0.3272, 0.9256], ["O", 0.4119, 0.3216, 0.8342], ["O", 0.5118, 0.1813, 0.9123], ["Hf", 0.7812, 0.2666, 0.8644], ["O", 0.768, 0.8136, 0.7797], ["O", 0.6926, 0.3402, 0.6663], ["Hf", 0.0274, 0.3338, 0.7959], ["O", 0.3156, 0.87, 0.7804], ["O", 0.5055, 0.5158, 0.6672], ["Hf", 0.6005, 0.4495, 0.8152], ["Hf", 0.6574, 0.78, 0.8243], ["O", 0.6713, 0.8282, 0.6673], ["O", 0.7159, 0.5301, 0.7713], ["Hf", 0.6359, 0.6234, 0.9342], ["O", 0.599, 0.9074, 0.7966], ["O", 0.6579, 0.3293, 0.9626], ["O", 0.5199, 0.0189, 0.6676], ["O", 0.8255, 0.7381, 0.7285], ["Hf", 0.1841, 0.9, 0.8603], ["O", 0.5701, 0.262, 0.7929], ["O", 0.9807, 0.8251, 0.8786], ["O", 0.7352, 0.6428, 0.8384], ["O", 0.2735, 0.1044, 0.7916], ["O", 0.8158, 0.1314, 0.9613], ["O", 0.1672, 0.3391, 0.6645], ["O", 0.1843, 0.0102, 0.7195], ["O", 0.836, 0.1995, 0.6675], ["Hf", 0.0016, 0.1182, 0.8553], ["Hf", 0.505, 0.9381, 0.8712], ["O", 0.8071, 0.3264, 0.7173], ["O", 0.1615, 0.847, 0.9603], ["O", 0.7964, 0.839, 0.9169], ["Hf", 0.3506, 0.0108, 0.9346], ["O", 0.5098, 0.4944, 0.9657], ["O", 0.3095, 0.8972, 0.8946], ["O", 0.3183, 0.6417, 0.6682], ["Hf", 0.7576, 0.9925, 0.763], ["Hf", 0.1482, 0.1768, 0.9362], ["O", 0.9745, 0.7526, 0.7819], ["O", 0.7922, 0.3238, 0.9123], ["O", 0.2242, 0.6099, 0.909], ["O", 0.0854, 0.6614, 0.7382], ["O", 0.1708, 0.0177, 0.9144], ["Si", 0.3779, 0.6782, 0.9258], ["O", 0.8105, 0.6555, 0.6672], ["O", 0.6489, 0.8119, 0.964], ["O", 0.1438, 0.2485, 0.8191], ["Hf", 0.719, 0.9725, 0.9305], ["O", 0.8418, 0.9487, 0.8402], ["O", 0.0034, 0.0063, 0.9614], ["Si", 0.2644, 0.1969, 0.8199], ["O", 0.32, 0.1628, 0.9619], ["O", 0.1714, 0.8121, 0.6684], ["Hf", 0.1262, 0.6955, 0.7817], ["O", 0.4908, 0.0015, 0.9637], ["O", 0.2505, 0.5465, 0.7252], ["Hf", 0.3218, 0.4664, 0.6934], ["O", 0.655, 0.1161, 0.7617], ["O", 0.0346, 0.1799, 0.9004], ["O", 0.9674, 0.4677, 0.8706], ["O", 0.9481, 0.1697, 0.7683], ["O", 0.0711, 0.7144, 0.8359], ["Hf", 0.3811, 0.5501, 0.7642], ["O", 0.2465, 0.256, 0.7105], ["O", 0.0338, 0.0256, 0.6695], ["O", 0.9254, 0.2454, 0.8377]]}, "definitions": "The barrier for holes is the channel's valence edge less the insulator's, and that for electrons is the insulator's conduction edge less the channel's. By our own rule, the glass's valence edge passes over one filled level for every 20 anions, which in oxides usually puts it 0.2 to 0.7 eV under the highest, and with nitrogen can put it further. Its conduction edge passes over up to as many empty levels that are spread over fewer than ten atoms.", "run_times": ["r²SCAN and HSE06 on the channel's crystal (8 atoms): 8 s on 16 vCPUs (Intel Xeon).", "melt, quench and vibrations of the glass with PET-MAD, 6 runs (105 atoms): 2,193 to 2,435 s each on 4 vCPUs (AMD EPYC).", "r²SCAN relaxation of the glass in the DFT code, 6 runs (105 atoms): 224 to 977 s each on 16 vCPUs (AMD EPYC, Intel Xeon).", "levels of the glass in the DFT code, once with HSE06 and twice with dielectric-dependent PBE0, 6 runs (105 atoms): 405 to 776 s each on 16 vCPUs (AMD EPYC, Intel Xeon).", "melt and quench of the insulator on the channel with PET-MAD, 10 runs (270 atoms): 1,029 to 2,276 s each on 16 vCPUs (AMD EPYC).", "r²SCAN relaxation of the stack in the DFT code, 10 runs (366 atoms): 193 to 1,001 s each on 16 vCPUs (AMD EPYC, Intel Xeon)."]}